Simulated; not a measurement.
{"formula": "LaB2O4F", "space_group": "Pbca", "property": "band gap under pressure", "method": {"name": "r²SCAN, from cells of slightly less and more volume with the shape and atoms relaxed, at 0 K", "program": "dft", "known_error": "In our tests of r²SCAN on nine mostly stiff crystals without moments, the gap's dE/d ln V was on average 1.0 eV from the measured one and its dE/dP 7 meV per GPa, though a soft crystal's error per GPa can be many times that."}, "notes": ["The remaining notes are on the crystal's structure and ground state.", "The gap in r²SCAN is typically 20 to 30% too narrow, by our tests."], "caution": "Some of these results are doubtful; see the notes after them.", "values": {"gap_slope_with_pressure_meV_per_GPa": 58.0, "gap_slope_with_log_volume_eV": -4.76, "least_direct_gap_slope_with_log_volume_eV": null, "hydrostatic_bulk_modulus_GPa": 82.0}, "structure": {"cell": {"a": 7.324, "b": 8.245, "c": 12.676}, "sites": [["La", "8c", 0.2479, 0.1134, 0.0234], ["B", "8c", 0.1543, 0.66, 0.3274], ["B", "8c", 0.2392, 0.5899, 0.7286], ["O", "8c", 0.0732, 0.6032, 0.4139], ["O", "8c", 0.1907, 0.6729, 0.8202], ["O", "8c", 0.2063, 0.5702, 0.2407], ["O", "8c", 0.2281, 0.6435, 0.6305], ["F", "8c", 0.0689, 0.1342, 0.4505]], "relaxed_in": "r²SCAN", "starting_structure": "a calculated one from the Materials Project"}, "ground_state": {"method": "r²SCAN", "program": "dft", "energy_above_hull_meV_per_atom": 17, "band_gap_eV": 5.87, "magnetic_order": "none"}, "notes_on_the_results": {"notes": ["With 2% less and more volume (steps of 0.02 in ln V), and the shape and atoms relaxed, the pressure changes by +1.70 and −1.58 GPa, which is a bulk modulus of 82.0 GPa. Each 1% of volume changes a by 0.52%, b by 0.22% and c by 0.25%.", "The r²SCAN gap changes by +91 meV when squeezed and by −99 meV when stretched, so dE/d ln V is −4.76 eV and dE/dP is 58.0 meV per GPa.", "The least direct gap changes by +88 meV when squeezed and by −98 meV when stretched. Those make no single slope. The squeezed side alone gives a dE/d ln V of −4.41 eV and the stretched side −4.91, and neither counts as a result."]}, "run_times": {"this_property": ["r²SCAN relaxation in a fixed cell, 8 runs (64 atoms, 75 k-points): from 28 s (2 steps) to 89 s (6 steps) on 16 vCPUs (AMD EPYC), summing to 7.1 min.", "r²SCAN single point with band energies, 3 runs (64 atoms, 18 k-points, bands at 20 k-points): 20 to 39 s each on 16 vCPUs (AMD EPYC), summing to 84 s.", "Together these used 2.3 vCPU-hours."]}}